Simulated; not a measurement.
{"formula": "BaPb2S3", "space_group": "Immm", "property": "electric field gradients and quadrupole couplings", "method": {"name": "r²SCAN+rVV10", "program": "dft", "known_error": "In our tests on 74 crystals, 83 quadrupole couplings of various elements lay typically 10% from the measured ones, and within 25% four times in five, though small ones can be far off."}, "notes": ["The gradients are for atoms at rest. Vzz is the tensor's principal value of largest size. A coupling is the size of eQVzz/h, for the isotope's tabulated quadrupole moment Q (Stone, IAEA, INDC(NDS)-0833, 2021). A site's number counts its element's sites in the structure's order.", "Spin–orbit coupling is left out, which can move the gradients at and beside Pb. In our tests it moved some heavy elements' by next to nothing, and Bi's in Bi₂Se₃ by over half.", "We haven't compared a gradient at Pb with measurement, so the known error doesn't cover it.", "The remaining notes are on the crystal's structure and ground state.", "Without spin–orbit coupling, the gap in r²SCAN+rVV10 of a compound of Pb, Bi or Po can be far wider than the real one, as it is in PbTe and Bi₂Te₃.", "With spin–orbit coupling a gap in r²SCAN+rVV10 is usually too narrow, so it needn't be nearer the real one than the gap without."], "structure": {"cell": {"a": 4.299, "b": 6.104, "c": 12.947}, "sites": [["Ba", "2a", 0, 0, 0], ["Pb", "4i", 0, 0, 0.3332], ["S", "2d", 0.5, 0, 0.5], ["S", "4j", 0.5, 0, 0.176]], "relaxed_in": "r²SCAN+rVV10", "starting_structure": "a calculated one from the Alexandria database"}, "values": {"sites": {"Ba": {"Vzz_1e21_V_per_m2": -5.87, "asymmetry": 0.71, "isotope": "137Ba", "quadrupole_coupling_size_MHz": 33.5, "highest_NQR_line_MHz": 18.1}, "Pb": {"Vzz_1e21_V_per_m2": 4.93, "asymmetry": 0.09}, "S1": {"Vzz_1e21_V_per_m2": -7.5, "asymmetry": 0.01, "Vzz_axis": "along b (towards a neighbouring Ba)", "isotope": "33S", "quadrupole_coupling_size_MHz": 12.6, "highest_NQR_line_MHz": 6.29}, "S2": {"Vzz_1e21_V_per_m2": 3.78, "asymmetry": 0.07, "Vzz_axis": "along b (towards a neighbouring Pb)", "isotope": "33S", "quadrupole_coupling_size_MHz": 6.35, "highest_NQR_line_MHz": 3.18}}}, "ground_state": {"method": "r²SCAN+rVV10", "program": "dft", "energy_above_hull_meV_per_atom": 10, "magnetic_order": "none"}, "notes_on_the_results": {"notes": ["By Löwdin's projections, S1's p orbital along the axis of Vzz holds 1.69 electrons, and the two across it 1.53 each on average; S2's p orbital along the axis of Vzz holds 1.53 electrons, and the two across it 1.60 each on average. These counts move charge from anions to cations, so they compare only between sites with like neighbours, and to about 0.03 electron. In our tests an imbalance of under 0.2 electron followed the gradient poorly."]}, "run_times": {"this_property": ["r²SCAN+rVV10 single point with electric field gradients (6 atoms, 240 k-points): 15 s on 4 vCPUs (Intel Xeon).", "r²SCAN+rVV10 single point (6 atoms, 240 k-points): 21 s on 4 vCPUs (Intel Xeon).", "Together these used 2.4 vCPU-minutes."]}}